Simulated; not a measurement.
{"formula": "Sr2Cu3Ge", "space_group": "Fmmm", "property": "Bader charges", "method": {"name": "r²SCAN, with Bader's analysis of the density", "program": "our DFT code", "known_error": "In our tests on over 100 crystals, our DFT code's and VASP's mean charges of an element differed by 0.01 e in the median, and by about 0.3 e at most, in perchlorates, where our DFT code's match a calculation with all the electrons."}, "notes": ["A Bader charge is not an oxidation state: in a salt it's usually smaller, and in an alloy it also counts how the atoms share the space.", "Our own script averages the atoms' charges, and gives any maximum of the density on a bond between two like atoms of a non-metal or metalloid to those atoms.", "Electrons between the atoms, as in an electride, count as an atom's unless the density has a maximum there."], "structure": {"cell": {"a": 8.497, "b": 8.635, "c": 14.826}, "sites": [["Sr", "8f", 0.25, 0.25, 0.25], ["Sr", "8h", 0, 0.2407, 0], ["Cu", "8i", 0, 0, 0.1682], ["Cu", "16n", 0.2464, 0, 0.4164], ["Ge", "8i", 0, 0, 0.3348]], "relaxed_in": "r²SCAN", "starting_structure": "a calculated one from the Alexandria database"}, "values": {"mean_charges_e": {"Sr": 1.37, "Cu": -0.57, "Ge": -1.03}, "mean_basin_volumes_Å3": {"Sr": 19.7, "Cu": 22.5, "Ge": 29.1}}, "ground_state": {"method": "r²SCAN", "program": "our DFT code", "energy_above_hull_meV_per_atom": 105, "magnetic_order": "none"}, "run_times": {"this_property": ["Our DFT code, r²SCAN single point with Bader charges (12 atoms, 360 k-points): 20 s on 16 vCPUs (AMD EPYC)."]}}